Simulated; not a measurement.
{"formula": "Na6MnCl8", "space_group": "Fm-3m", "property": "relaxed structure and formation energy", "method": {"name": "r²SCAN+U (U = 1.7 eV on Mn)", "program": "dft", "known_error": "On oxides and halides with a U in our tests, it missed measured formation enthalpies by 0.03 eV per atom and volumes by 1% on average. Its competing phases and elements may have used any of our builds. Put on one zero, their energies agreed within 0.13 meV per atom in nine of ten, but about one magnetic run in fifty ended in another state."}, "notes": ["A learned potential took the relaxation's first steps, and DFT finished it. No distortion of lower symmetry was looked for, except any that an order of spins or orbitals brings, so the crystal may be unstable against one.", "The hull is built from a list of measured and predicted phases of these elements, in the same method. Most of those were relaxed by a learned potential and then loosely by DFT, which in a few left the potential's cell as it was.", "The energies of the metals with a U, and of O₂, F₂ and Cl₂, each have a shift that is fitted to measured formation enthalpies.", "A label such as Cl1 counts that element's sites, in the structure's order.", "The formation energy is relative to bcc Na, Mn's fitted energy and Cl₂'s fitted energy.", "Our list of phases has no other structure of this formula, so none was compared.", "Its gap is called direct or indirect in the zone of the magnetic cell, which is twice as large as the crystal's primitive cell and folds its bands.", "In our tests on five chlorides and bromides, the gap in r²SCAN with a U was up to 1.5 eV too narrow.", "r²SCAN+U can choose the wrong magnetic order, or give one to a crystal that really has none."], "caution": "Some of these results are doubtful; see the notes after them.", "values": {"formation_energy_eV_per_atom": -2.003, "energy_above_hull_meV_per_atom": 0, "band_gap_eV": 4.85, "gap_is_direct": true, "least_direct_gap_eV": 4.85, "density_g_per_cm3": 2.27, "volume_Å3_per_atom": 23.23, "magnetic_order": "antiferromagnetic", "kind_of_order_is_decided_in_this_method": false, "net_moment_μB_per_formula_unit": 0.0, "dimensions_of_bonding": 3, "is_polar": false, "nearest_neighbours_Å": {"Mn–Cl": 2.57, "Na–Cl": 2.79}, "neighbours": {"Na": "6 Cl (2 at 2.79 and 4 at 2.80 Å) [NaCl₆ octahedron, angles 81 to 99°]", "Mn": "6 Cl at 2.57 Å [MnCl₆ octahedron]", "Cl1": "6 Na at 2.79 Å", "Cl2": "1 Mn at 2.57 Å and 4 Na at 2.80 Å"}, "shortest_distances_of_other_pairs_Å": {"Na–Na": 3.95, "Na–Mn": 3.95}, "lowest_mixture_of_other_formulas": [{"formula": "NaCl", "space_group": "Fm-3m", "share_of_atoms": 0.533, "formation_energy_eV_per_atom": -2.086, "structure_is_from": "the Materials Project"}, {"formula": "Na2MnCl4", "space_group": "Cmmm", "share_of_atoms": 0.467, "formation_energy_eV_per_atom": -1.901, "structure_is_from": "Alexandria"}], "energy_above_that_mixture_meV_per_atom": -4}, "measured": ["Measured at an unlisted temperature: a = 11.227 Å (Acta Crystallographica B 31, 770, 1975; COD 2106617). The relaxed volume is 1.5% smaller. In the measured cell, the relaxed fractional coordinates put every atom within 0.02 Å of its measured place.", "Measured: volume 23.59 Å³/atom (diffraction)."], "structure": {"cell": {"a": 11.17}, "sites": [["Na", "24d", 0, 0.25, 0.25], ["Mn", "4a", 0, 0, 0], ["Cl", "8c", 0.25, 0.25, 0.25], ["Cl", "24e", 0.2299, 0, 0]], "relaxed_in": "r²SCAN+U (U = 1.7 eV on Mn)", "before_relaxation": {"source": "a measured one from the Crystallography Open Database", "space_group": "Fm-3m", "cell": {"a": 11.227}, "sites": [["Na", "24d", 0, 0.25, 0.25], ["Mn", "4a", 0, 0, 0], ["Cl", "8c", 0.25, 0.25, 0.25], ["Cl", "24e", 0.2287, 0, 0]]}}, "notes_on_the_results": {"notes": ["Through its 6 Cl, Na shares edges with 8 Na and 2 Mn, and corners with 6 Na (Na–Cl–Na 171 to 180°). Through its 6 Cl, Mn shares edges with 12 Na.", "The Na₂MnCl₄ in the mixture lies 8 meV per atom below a measured form, which is in space group Pbam (COD 2106200).", "The relaxed crystal is itself among the listed phases, one from the Materials Project, and the Materials Project or the COD lists a sample in its space group.", "The magnetic order is undecided, since the lowest states are too close to rank with confidence. The spins lie 7.9 Å or more apart and hardly couple, so they would be paramagnetic at all but the lowest temperatures.", "The gap depends on the order: in r²SCAN+U and on the same k-points, another state, with a net moment of 5.0 μB per formula unit, has a gap that is 0.13 eV narrower.", "Occupations of the d shells' natural orbitals, out of 1 for each spin, with U = 1.7 eV on Mn: Mn, majority 1.00 × 5 and minority 0.09 × 2, 0.02 × 3."]}, "run_times": {"relaxation_and_ground_state": ["r²SCAN+U single point, 7 runs (spin-polarised): from 9 s (15 atoms, 3×3×3 k-mesh, light settings) to 19 s (30 atoms, 16 k-points, light settings) on 4 vCPUs (AMD EPYC), summing to 88 s.", "r²SCAN+U single point (30 atoms, 64 k-points, spin-polarised): 17 s on 16 vCPUs (AMD EPYC).", "r²SCAN+U relaxation (15 atoms, 3×3×3 k-mesh, spin-polarised, 5 steps): 10 s on 4 vCPUs (AMD EPYC).", "r²SCAN+U single point with band energies, 2 runs (30 atoms, 64 k-points, spin-polarised): 17 s (bands at 6 k-points) and 24 s (bands at 26 k-points) on 16 vCPUs (AMD EPYC).", "Together these used 22 vCPU-minutes."]}}